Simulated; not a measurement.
{"material": "amorphous C₅₂Si₃₆H₁₂ at 2.365 g/cm³", "nominal_atomic_percent": {"C": 52.0, "H": 12.0, "Si": 36.0}, "how_its_cells_were_made": "Learned potentials (NEPs) cooled 6 melts of about 110 atoms (starting temperature 3500 to 3800 K) at 7.6 to 33 K/ps, at the stated density. Of several coolings of each, the amorphous one of lowest energy was annealed by the learned potential PET-MAD. The amorphous ones were 1 from NEP89 and 5 from the NEP fitted to PBEsol. VASP, in r²SCAN+rVV10 without spin, then relaxed each glass's atoms at 0 K. Springs hindered gas molecules from forming while it was hot. The density is an input. So fast a quench leaves far more dangling bonds than a real film has, and the composition may really crystallise or unmix.", "cell": "Number 3 of 6. One cell's values scatter about the glass's.", "atoms_in_the_cell": {"C": 58, "H": 14, "Si": 40}, "structure": {"method": "A learned potential's quench, last relaxed in r²SCAN+rVV10 by our DFT code.", "cubic_cell_side_angstrom": 10.88, "positions_angstrom": {"C": [[7.23, 0.48, 6.58], [3.79, 6.05, 1.3], [1.29, 7.98, 5.64], [9.09, 8.42, 3.87], [7.76, 4.84, 8.75], [3.88, 1.05, 5.27], [7.37, 6.98, 6.41], [4.32, 0.34, 10.08], [6.87, 6.05, 2.27], [9.99, 1.78, 0.79], [9.65, 0.61, 2.98], [9.15, 10.76, 9.0], [6.57, 1.26, 3.42], [10.69, 6.58, 0.44], [2.04, 3.66, 6.32], [5.07, 9.09, 1.35], [2.22, 10.64, 6.67], [9.0, 2.32, 7.92], [8.88, 2.78, 4.93], [1.06, 9.74, 3.29], [9.15, 9.63, 0.61], [10.02, 5.3, 6.83], [8.83, 4.62, 9.93], [7.68, 7.0, 1.23], [4.54, 3.48, 0.45], [4.67, 4.58, 3.57], [3.59, 10.36, 8.92], [10.35, 10.58, 6.06], [6.14, 0.82, 7.73], [3.84, 2.67, 8.29], [7.56, 5.58, 3.67], [10.71, 7.58, 1.35], [10.39, 4.3, 9.57], [1.09, 2.65, 7.1], [1.12, 1.75, 4.28], [2.34, 5.14, 9.35], [6.69, 8.96, 9.65], [1.72, 3.65, 1.03], [0.71, 8.88, 8.87], [8.63, 1.69, 0.58], [2.5, 9.05, 0.59], [1.06, 1.36, 9.81], [10.59, 0.71, 1.72], [6.16, 6.27, 6.09], [10.84, 7.6, 9.06], [10.11, 3.81, 2.74], [2.76, 0.13, 7.96], [6.24, 3.19, 6.09], [1.59, 5.62, 3.56], [9.33, 7.49, 9.09], [7.95, 9.95, 1.28], [10.49, 10.3, 0.75], [9.91, 5.68, 5.3], [6.54, 1.9, 8.92], [3.56, 7.84, 3.49], [3.33, 0.86, 2.16], [3.9, 3.23, 3.47], [3.29, 10.42, 5.56]], "H": [[0.04, 5.83, 7.21], [9.52, 3.65, 1.84], [8.44, 3.86, 10.61], [6.39, 8.0, 9.19], [9.17, 2.94, 5.96], [5.23, 6.72, 6.46], [6.13, 6.78, 2.65], [7.17, 7.98, 6.83], [4.12, 9.85, 5.99], [1.46, 4.44, 5.82], [6.83, 5.22, 9.21], [6.95, 10.41, 6.12], [3.23, 7.61, 9.18], [4.58, 8.15, 3.77]], "Si": [[10.21, 2.19, 3.79], [6.08, 4.78, 4.89], [8.91, 6.31, 10.76], [8.55, 9.14, 9.59], [3.88, 10.42, 0.88], [3.73, 7.92, 1.54], [9.03, 4.48, 4.09], [8.61, 6.19, 7.75], [0.77, 9.27, 6.83], [2.89, 4.2, 7.95], [9.0, 8.06, 2.1], [10.15, 9.96, 4.14], [4.85, 2.21, 9.83], [0.65, 5.85, 9.71], [1.49, 0.61, 2.79], [5.29, 4.94, 1.74], [5.54, 10.34, 8.97], [2.52, 8.84, 9.6], [4.72, 1.4, 3.55], [8.5, 6.93, 4.74], [7.33, 3.23, 7.79], [0.4, 2.81, 10.72], [8.3, 1.52, 9.59], [4.87, 1.93, 6.77], [0.02, 10.73, 9.78], [3.31, 2.71, 1.72], [0.91, 9.09, 1.52], [2.36, 8.96, 4.42], [3.34, 5.99, 3.22], [7.23, 1.84, 5.07], [7.9, 0.72, 2.22], [10.39, 3.55, 7.8], [6.64, 8.71, 0.71], [0.86, 1.0, 6.0], [2.13, 1.78, 8.46], [0.87, 4.48, 2.42], [3.09, 4.75, 0.13], [9.0, 0.49, 7.23], [2.72, 2.61, 4.82], [0.64, 6.53, 4.81]]}}, "density": {"method": "It's an input.", "g_per_cm3": 2.36}, "pressure": {"method": "The static pressure at that density, in r²SCAN+rVV10 by our DFT code.", "known_error": "It was within 1.5 GPa of VASP's in 19 films. It depends on the quench, and isn't a prediction of a deposited film's stress.", "gpa": -8.7}, "thermal_conductivity": {"method": "Calculated by the harmonic theory of Allen and Feldman, in r²SCAN+rVV10 without spin, by our plane-wave PAW DFT code. That relaxed the cell's atoms again at its volume, to 0.003 eV/Å, and found its force constants by perturbation theory, at 500 eV and the k-point (¼, ¼, ¼). They were interpolated to 4×4×4 wavevectors. The long-ranged forces of the Born charges are left out in this cell, where the filled and empty levels at that k-point, which may be a defect's, lie within 0.5 eV, and the levels there are smeared by 0.05 eV. A mode's diffusivity sums its couplings to the others by the heat flux, and we gave that sum's delta function a Gaussian's standard deviation of 1.7 meV, which is four spacings of the lower half of the modes. The modes have Bose–Einstein statistics, and the structure is frozen at every temperature. Anharmonicity, the long free paths of sound waves, any electrons' heat and a film's interfaces are left out.", "known_error": "It failed its check, and can read far too low. For 17 films of silicon nitride, silicon and carbon at room temperature, it gave a median 0.7 of the measured value, and 0.4 to 1.0 for eight in ten. It told them apart no better than one constant does. Hydrogenated silicon came out at a third of the measured value, and a bulk diamond-like carbon at under a tenth. Three carbon films read 0.8 to 1.5 at room temperature, and 0.4 to 0.9 at 100 K.", "cautions": ["Some of these results are doubtful; see the notes after them."], "at_300_k_w_per_m_k": 1.05, "along_x_y_and_z_at_300_k_w_per_m_k": [1.08, 0.989, 1.09], "by_temperature_w_per_m_k": {"100 K": 0.442, "150 K": 0.683, "200 K": 0.854, "250 K": 0.97, "300 K": 1.05, "400 K": 1.15, "500 K": 1.2, "600 K": 1.23}, "notes_on_the_results": {"cautions": ["In this cell, halving or doubling the Gaussian changes the value at 300 K by 11%.", "In this cell, halving or doubling the Gaussian changes the value at 100 K by 25%."]}}, "run_times": ["r²SCAN+rVV10 relaxation, perturbation theory and Allen–Feldman sums in our DFT code (112 atoms): 522 s on 16 vCPUs (AMD EPYC)."]}